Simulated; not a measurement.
{"formula": "KNb4O5F", "space_group": "P4/mmm", "property": "plasma frequency and Fermi velocity", "method": {"name": "r²SCAN", "program": "The DFT code and BoltzTraP2 26.3.1", "known_error": "In our tests on 28 metals, its plasma frequencies missed the measured ones by 13% in the median and were mostly too high, most of all in the magnets Fe and FeSn, at 1.7 and 2.6 times the measured."}, "notes": ["BoltzTraP2 interpolated the bands from 354 irreducible k-points. The sums over the Fermi surface are at 300 K, without spin–orbit coupling. The plasma frequency is Drude's, unscreened. All electrons are taken to have one mean free path λ, which isn't calculated. Correlations that make electrons heavier are left out."], "structure": {"cell": {"a": 4.162, "c": 8.38}, "sites": [["K", "1a", 0, 0, 0], ["Nb", "2e", 0, 0.5, 0.5], ["Nb", "2h", 0.5, 0.5, 0.2619], ["O", "1b", 0, 0, 0.5], ["O", "4i", 0, 0.5, 0.2493], ["F", "1c", 0.5, 0.5, 0]], "relaxed_in": "r²SCAN", "starting_structure": "a measured one from the Crystallography Open Database"}, "values": {"plasma_frequency_eV": 2.59, "rms_fermi_velocity_1e5_m_per_s": 4.34, "resistivity_times_mean_free_path_1e-16_ohm_m2": 34.6, "lowest_plasma_frequency_eV": 0.91, "highest_plasma_frequency_eV": 3.11, "resistivity_times_mean_free_path_along_best_axis_1e-16_ohm_m2": 24.6, "resistivity_times_mean_free_path_along_worst_axis_1e-16_ohm_m2": 189}, "ground_state": {"method": "r²SCAN", "program": "dft", "energy_above_hull_meV_per_atom": 0, "magnetic_order": "none"}, "notes_on_the_results": {"notes": ["The plasma frequency is 3.11 eV in the ab plane and 0.91 along c, with a root mean square of 2.59. On their own k-mesh, these sums have 0.18 states per eV and atom at the Fermi level.", "The resistivity times λ is 24.6 × 10⁻¹⁶ Ω m² in the ab plane and 189 along c, with a harmonic mean of 34.6."]}, "run_times": {"this_property": ["r²SCAN single point with band energies, 5 runs (11 atoms, 294 k-points): from 10 s (bands at 60 k-points) to 27 s (bands at 320 k-points) on 4 vCPUs, summing to 84 s.", "BoltzTraP2, band interpolation and Boltzmann transport, 3 runs (11 atoms, 4 bands): from 3 s (60 irreducible k-points) to 5 s (354 irreducible k-points) on 4 vCPUs (AMD EPYC), summing to 11 s.", "Together these used 6.3 vCPU-minutes."]}}